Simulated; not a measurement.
{"formula": "YSeCl", "space_group": "Pmmn", "property": "band gap", "method": {"name": "HSE06, without phonons or spin–orbit coupling, but for the values that name the coupling", "program": "dft", "known_error": "In our tests on 150 semiconductors to which it gave 1 to 4 eV, HSE06 missed the measured gap by 0.3 eV on average, and was up to about 1 eV too narrow in ionic ones."}, "notes": ["HSE06's band edges were sought on its k-mesh, at points where the ground state's bands lie at or near their edges, and where its own levels pointed to a narrower gap. So a place that symmetry doesn't fix is usually taken from those bands, and is only rough.", "In our tests on 16 gaps under 4 eV, HSE06 with the coupling was 0.2 eV narrower than measured on average, and it can be 1 eV narrower in an ionic crystal.", "Coordinates of k are in the reciprocal axes of the conventional cell."], "caution": "The crystal's structure or ground state is in some doubt; see the notes after the results.", "structure": {"origin_choice": 2, "cell": {"a": 4.042, "b": 5.61, "c": 7.55}, "sites": [["Y", "2a", 0.25, 0.25, 0.1571], ["Se", "2b", 0.25, 0.75, 0.1121], ["Cl", "2b", 0.25, 0.75, 0.6137]], "relaxed_in": "r²SCAN+rVV10", "starting_structure": "a calculated one, made by putting other elements into a structure from the Materials Project or the Crystallography Open Database and relaxing it with the learned potential PET-OMat"}, "values": {"band_gap_eV": 3.17, "gap_type": "indirect", "valence_top_at": "zone-boundary point k = (0, 0, 0.5)", "conduction_bottom_at": "near k = (0.44, 0.06, 0)", "least_direct_gap_eV": 3.25, "least_direct_gap_at": "Γ", "band_gap_with_spin_orbit_eV": 3.1}, "ground_state": {"method": "r²SCAN+rVV10", "program": "dft", "energy_above_hull_meV_per_atom": 11, "band_gap_eV": 2.66, "magnetic_order": "none"}, "notes_on_the_results": {"notes": ["The gap with spin–orbit coupling is HSE06's, less the 0.07 eV that the coupling takes from the gap in r²SCAN on this structure.", "The remaining notes are on the crystal's structure and ground state.", "Learned potentials relaxed some other structures of this formula and put them higher, and DFT didn't calculate them, so one may still be lower."]}, "run_times": {"this_property": ["HSE06 single point with band energies (6 atoms, 64 k-points, bands at 1 k-point): 9 s on 16 vCPUs (Intel Xeon).", "r²SCAN single point, 2 runs (6 atoms): 4 s (48 k-points) and 15 s (210 k-points) on 4 vCPUs.", "r²SCAN single point with band energies, 3 runs (6 atoms, 48 k-points): from 8 s (bands at 19 k-points) to 12 s (bands at 89 k-points) on 4 vCPUs (Intel Xeon), summing to 28 s.", "r²SCAN+SOC single point with band energies (6 atoms, 48 k-points, with a search for the band edges over many further k-points): 7 s on 16 vCPUs (Intel Xeon).", "Together these used 7.4 vCPU-minutes.", "Of these, the runs added for a study of the band edges with spin–orbit coupling (methods run: r²SCAN, r²SCAN+SOC) used 5.0 vCPU-minutes.", "A calculation may also rest on runs that weren't added for it."]}}